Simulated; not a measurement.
{"formula": "CoCN2", "space_group": "P6_3/mmc", "property": "relaxed structure and formation energy", "method": {"name": "r²SCAN", "program": "dft", "known_error": "On compounds other than oxides and halides in our tests, it missed measured formation enthalpies by 0.06 eV per atom and volumes by 1.6% on average. Its competing phases and elements may have used any of our builds. Put on one zero, their energies agreed within 0.13 meV per atom in nine of ten, but about one magnetic run in fifty ended in another state."}, "notes": ["A learned potential took the relaxation's first steps, and DFT finished it. No distortion of lower symmetry was looked for, except any that an order of spins or orbitals brings, so the crystal may be unstable against one.", "The hull is built from a list of measured and predicted phases of these elements, in the same method. Most of those were relaxed by a learned potential and then loosely by DFT, which in a few left the potential's cell as it was.", "In our tests the cohesive energies of 22 transition metals missed by 0.4 eV per atom on average, and a compound carries its elements' errors in proportion.", "Our list of phases has no other structure of this formula, so none was compared.", "r²SCAN can choose the wrong magnetic order, or give one to a crystal that really has none.", "r²SCAN puts the magnetic metals Cr, Fe and Co too low in energy beside many of their compounds, so this crystal's energy above the hull may be too high."], "caution": "Some of these results are doubtful; see the notes after them.", "values": {"formation_energy_eV_per_atom": 0.101, "energy_above_hull_meV_per_atom": 109, "cohesive_energy_eV_per_atom": 5.38, "band_gap_eV": 0.93, "gap_is_direct": false, "least_direct_gap_eV": 1.13, "density_g_per_cm3": 4.04, "volume_Å3_per_atom": 10.17, "magnetic_order": "antiferromagnetic", "kind_of_order_is_decided_in_this_method": true, "net_moment_μB_per_formula_unit": 0.0, "dimensions_of_bonding": 3, "is_polar": false, "nearest_neighbours_Å": {"C–N": 1.23, "Co–N": 2.14}, "neighbours": {"Co": "6 N at 2.14 Å [CoN₆ octahedron, angles 84 to 96°]", "C": "2 N at 1.23 Å (180° apart)", "N": "1 C at 1.23 Å and 3 Co at 2.14 Å"}, "shortest_distances_of_other_pairs_Å": {"Co–Co": 3.17}, "lowest_mixture_of_other_formulas": [{"formula": "N2", "space_group": "Pa-3", "share_of_atoms": 0.5, "formation_energy_eV_per_atom": -0.016, "structure_is_from": "the Materials Project"}, {"formula": "C", "share_of_atoms": 0.25}, {"formula": "Co", "share_of_atoms": 0.25}], "energy_above_that_mixture_meV_per_atom": 109}, "measured": ["Measured: volume 10.49 Å³/atom (293 K, diffraction)."], "structure": {"cell": {"a": 3.171, "c": 9.345}, "sites": [["Co", "2a", 0, 0, 0], ["C", "2c", "1/3", "2/3", 0.25], ["N", "4f", "1/3", "2/3", 0.1187]], "relaxed_in": "r²SCAN", "before_relaxation": {"source": "a calculated one from the Materials Project", "space_group": "P6_3/mmc", "cell": {"a": 3.111, "c": 9.56}, "sites": [["Co", "2a", 0, 0, 0], ["C", "2c", "1/3", "2/3", 0.25], ["N", "4f", "1/3", "2/3", 0.1207]]}}, "notes_on_the_results": {"notes": ["Through its 6 N, Co shares edges with 6 Co. That count leaves out C.", "The formation energy is relative to ferromagnetic fcc Co (lower in r²SCAN than its usual form), graphite and N₂ molecules.", "The band gap is indirect, from a point near k = (0.39, 0, 0.22) to A. The least direct gap lies at A. Here k is in the reciprocal axes of the conventional cell.", "Without a U, the gap in r²SCAN of a compound with moments on an open d shell can be several times too narrow."]}, "run_times": {"relaxation_and_ground_state": ["r²SCAN single point, 13 runs: from 5 s (8 atoms, 243 k-points, light settings) to 17 s (16 atoms, 150 k-points, spin-polarised, light settings) on 4 vCPUs, summing to 2.1 min.", "r²SCAN single point, 2 runs (spin-polarised, light settings): 9 s (16 atoms, 200 k-points) and 13 s (32 atoms, 108 k-points) on 16 vCPUs (AMD EPYC).", "r²SCAN relaxation, 5 runs (8 atoms): from 6 s (588 k-points, 4 steps) to 28 s (588 k-points, spin-polarised, 7 steps) on 4 vCPUs (Intel Xeon), summing to 60 s.", "r²SCAN single point (32 atoms, 108 k-points, spin-polarised, light settings): 33 s on 16 vCPUs (AMD EPYC).", "r²SCAN single point with band energies, 2 runs (8 atoms, 576 k-points, spin-polarised): 9 s (bands at 35 k-points) and 21 s (bands at 206 k-points) on 4 vCPUs.", "Together these used 29 vCPU-minutes."]}}